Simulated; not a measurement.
{"formula": "In3AlSb4", "space_group": "P-43m", "property": "band gap under pressure", "method": {"name": "r²SCAN+rVV10, from cells of slightly less and more volume with the shape and atoms relaxed, at 0 K", "program": "dft", "known_error": "In our tests of r²SCAN on nine mostly stiff crystals without moments, the gap's dE/d ln V was on average 1.0 eV from the measured one and its dE/dP 7 meV per GPa, though a soft crystal's error per GPa can be many times that."}, "notes": ["The slopes leave out spin–orbit coupling, which can change them.", "The remaining notes are on the crystal's structure and ground state.", "Without spin–orbit coupling, a narrow gap in r²SCAN+rVV10 of a compound of Sb, Te, Hg or Tl can be too wide as well as too narrow.", "With spin–orbit coupling a gap in r²SCAN+rVV10 is usually too narrow, so it needn't be nearer the real one than the gap without."], "structure": {"cell": {"a": 6.427}, "sites": [["In", "3c", 0, 0.5, 0.5], ["Al", "1a", 0, 0, 0], ["Sb", "4e", 0.2415, 0.2415, 0.2415]], "relaxed_in": "r²SCAN+rVV10", "starting_structure": "an ordered model of a disordered alloy, made by putting other elements into a structure from the Materials Project or the Crystallography Open Database and relaxing it with the learned potential PET-OMat"}, "values": {"gap_slope_with_pressure_meV_per_GPa": 138, "gap_slope_with_log_volume_eV": -6.73, "least_direct_gap_slope_with_log_volume_eV": -6.73, "hydrostatic_bulk_modulus_GPa": 48.7}, "ground_state": {"method": "r²SCAN+rVV10", "program": "dft", "energy_above_hull_meV_per_atom": 6, "band_gap_eV": 0.59, "band_gap_with_spin_orbit_eV": 0.38, "magnetic_order": "none"}, "notes_on_the_results": {"notes": ["With 2% less and more volume (steps of 0.02 in ln V), and the shape and atoms relaxed, the pressure changes by +1.02 and −0.93 GPa, which is a bulk modulus of 48.7 GPa.", "The r²SCAN+rVV10 gap changes by +135 meV when squeezed and by −134 meV when stretched, so dE/d ln V is −6.73 eV and dE/dP is 138.2 meV per GPa.", "The gap stays direct, so the least direct gap has nearly the same slope.", "The remaining notes are on the crystal's structure and ground state.", "Another structure of this formula, one built by analogy with a form of In₃GaSb₄, in space group I-42m, lies 5 meV per atom below the crystal."]}, "run_times": {"this_property": ["r²SCAN+rVV10 relaxation in a fixed cell, 3 runs (8 atoms, 128 k-points): from 13 s (1 step) to 22 s (3 steps) on 4 vCPUs, summing to 57 s.", "r²SCAN+rVV10 single point with band energies, 3 runs (8 atoms, 5×5×5 k-mesh, bands at 26 k-points): 9 to 13 s each on 4 vCPUs, summing to 34 s.", "Together these used 6.1 vCPU-minutes."]}}